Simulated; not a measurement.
{"formula": "Co3B", "space_group": "Pnma", "property": "magnetic moments under pressure", "method": {"name": "r²SCAN, from cells of slightly less and more volume with the shape and atoms relaxed, at 0 K", "program": "dft", "known_error": "In our tests of r²SCAN on three strongly magnetic metals, the net moment's fall with pressure was within 12% of the measured one in two of them, but three times too small in YFe₂, and in 29 crystals whose d ln m/d ln V was 1 or more, another meta-GGA found no magnetic order in half, and typically differed by a factor of two in the rest."}, "notes": ["The remaining notes are on the crystal's structure and ground state.", "r²SCAN puts the magnetic metals Cr, Fe and Co too low in energy beside many of their compounds, so one that has been made can seem unstable, most of all where that element is among its competing phases.", "r²SCAN can give a metal moments that are too large, or that the real one lacks, and can choose the wrong order."], "caution": "Some of these results are doubtful; see the notes after them.", "structure": {"cell": {"a": 5.11, "b": 6.571, "c": 4.403}, "sites": [["Co", "4c", 0.0228, 0.25, 0.1344], ["Co", "8d", 0.1838, 0.0594, 0.6507], ["B", "4c", 0.3801, 0.25, 0.9392]], "relaxed_in": "r²SCAN", "starting_structure": "a measured one from the Crystallography Open Database"}, "values": {"log_moment_slope_with_log_volume": 1.02, "hydrostatic_bulk_modulus_GPa": 241}, "ground_state": {"method": "r²SCAN", "program": "dft", "energy_above_hull_meV_per_atom": 36, "magnetic_order": "ferromagnetic"}, "notes_on_the_results": {"notes": ["With 2% less and more volume (steps of 0.02 in ln V), and the shape and atoms relaxed, in the same magnetic order, the pressure changes by +5.04 and −4.61 GPa, which is a bulk modulus of 241 GPa. Each 1% of volume changes a by 0.35%, b by 0.30% and c by 0.34%.", "The integral of the spin density's size, which is 1.26 μB per atom, changes by −2.10% when squeezed and by +1.99% when stretched, so d ln m/d ln V is 1.02. The net moment changes by −0.084 and +0.079 μB per formula unit.", "Its elastic constants didn't settle whether the structure is mechanically stable, and these results are for it with its symmetry kept."]}, "run_times": {"this_property": ["r²SCAN relaxation in a fixed cell, 6 runs (16 atoms, 560 k-points, spin-polarised): from 79 s (3 steps) to 2.1 min (5 steps) on 16 vCPUs, summing to 9.7 min."]}}